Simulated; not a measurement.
{"property": "core-level binding energies and their shifts (XPS)", "surface": "Si(100)-(2×1), with one Cl on each dimer atom", "species": "ClF3 (chlorine trifluoride), after a reaction on the surface. It is split into Cl (bonded to the surface's Si) and 3 × F (bonded to the surface's Si). Within the adsorbate 3 Cl–F bonds opened. Within the slab 2 Si–Si bonds opened.", "structure_from": "r²SCAN+rVV10 in our DFT code relaxed it, after a search with a learned potential. That search was for the whole adsorbate and met this product on the way, so other products may lie lower, and the barrier to it wasn't calculated. In that functional it lies at -10.55 eV from the clean slab and the free adsorbate.", "series": ["Core levels of the products of the adsorption of fluorinating gases on Si(100)-(2×1), with one Cl on each dimer atom, changing the gas", "Core levels of the products of the adsorption of the compounds MF3 on Si(100)-(2×1), with one Cl on each dimer atom, changing the central atom M", "Core levels of the products of the adsorption of ClF3 on the Cl-ended (100) faces of Si and Ge, changing the share of Ge", "Core levels of the products of the adsorption of ClF3 on Si(100), changing how the surface is ended"], "slab": "The slab was cut from the bulk crystal, with 7 atomic layers and an H-capped back. The lowest 2 layers and their H are held. Here its cell has 56 Si, 16 H, 9 Cl and 3 F in all, on 1.18 nm², which makes 0.85 of the added species per nm².", "definition": "A binding energy is the energy that takes one electron out of that atom's core shell, with the other electrons relaxed and the nuclei held, as in the main line of an X-ray photoelectron spectrum (XPS). It counts from the clean face's vacuum level, with the substrate's own lines held where they are on the clean face, as spectra are aligned in practice. A measured spectrum counts from the sample's Fermi level, and so lies several eV lower, so it's the distances between the lines here, the substrate's included, that compare with one. A shift is this line less the other, so that a positive one is a higher binding energy. Its initial-state part is the change in the depth of the shell's Kohn–Sham level without a hole, and its final-state part is the rest, which is negative where the hole is better screened. Satellites, multiplets and vibrations are left out.", "method": "Plane-wave PAW DFT in VASP 6.6.1, in r²SCAN, HSE06 and PBEsol, all on that one structure, with a cutoff of 450 eV, real-space projectors, Gaussian smearing of 0.05 eV, a shifted 2×2 mesh, and the Coulomb kernel cut off across the vacuum. The PAW files are Si_GW, H, Cl_GW and F. Each energy is the difference of two self-consistent total energies, with and without the hole (ΔSCF). The hole is spherical and has no spin, and the rest of the core is frozen. The runs have no spin. The electron leaves the slab. Our own classical correction turns the thin slab, with a hole in every cell, into a thick solid with one hole. It treats the hole as a charge in a layered dielectric (after Komsa and Pasquarello, Phys. Rev. Lett. 110, 095505, 2013), whose permittivity is the slab's own answer to a field in r²SCAN. With a hole the bands' fillings are held, with few or no empty bands, so VASP's warnings of too few bands and of their order are expected. The energy is minimised until a step gains under 3 meV, or for at most 16 steps (twice, if those still gain over 30), in PBEsol from the ground state's orbitals, and then in each other functional from the last one's. That aims at the state which grows out of the ground state, though where the hole pulls an empty level down, electrons can drift into it. HSE06 took one point of that mesh, plus r²SCAN's change from there to the whole mesh. Charges are Bader's, from critic2, and count the hole's own. They're only a rough guide to a shift, since a hole makes its atom's basin swell, and the border between two atoms of one element moves easily. So a species' gain of Bader electrons overstates what the hole draws from the slab, most of all where its atom is bonded to the surface. A bond here is a distance within about 0.4 Å of the sum of two covalent radii.", "scale": "The calculation gives only differences, so each functional is made to match one measured line of each element, which no shift depends on: Cl 2p3/2 at 207.39 eV in HCl gas (as given by Beach, 1985); F 1s at 694.31 eV in HF gas (as given by Beach, 1985); Si 2p3/2 at 107.1 eV in SiH4 gas (our estimate from the 107.3 eV that Ozaki et al., 2016 give for Si 2p, which we take for the doublet's centre).", "known_errors": "Our lab check was on bare and ended faces of Si, Ge, diamond and SiC, small organic molecules on Si and Ge, and bare III–V faces. r²SCAN missed 31 measured shifts between two lines of one element in one sample by 0.12 eV on average, or 25% of their mean size (HSE06 by 0.12 eV and PBEsol by 0.14 eV), and by 0.6 at most, and had the right sign in 24 of the 25 of 0.2 eV or more. It missed 6 distances between lines of unlike elements by 0.17 eV on average, or 0.06% (HSE06 by 0.16 eV and PBEsol by 0.24 eV), and by 0.3 at most. In a change of those from one species or surface to another it missed by 0.23 eV, or 25% of the changes' mean size. That met our own marks. On the molecules by which we chose the PAW files, r²SCAN's shifts differed on average from those of all-electron PySCF, whose whole core relaxes, by 0.09 eV for Cl (3%; 7 molecules; 0.03 eV in the final-state part alone), 0.03 eV for F (3%; 8 molecules; 0.01 eV in the final-state part alone) and 0.18 eV for Si (7%; 6 molecules; 0.11 eV in the final-state part alone). In tests on a few insulators and semiconductors, a line moved by 0.03 eV on average and 0.16 at most with the holes twice as far apart, at the same coverage (21 holes, in PBEsol); by 0.03 eV on average and 0.10 at most with a thicker slab (9 holes, in PBEsol); by 0.01 eV on average and 0.08 at most with a finer k-mesh (15 holes, in PBEsol); by 0.03 eV on average and 0.13 at most with a cutoff of 600 eV and exact projectors (9 holes, in r²SCAN). No shift of a surface species from a free molecule was checked against measurements, and such a one also has the error of the face's vacuum level. The lines are for this coverage, and include the field of the species in the other cells. In three PBEsol tests outside metals, a quarter of the coverage moved a line by 0.14 to 0.37 eV, or 14 to 27% of the species' change to the vacuum level. A line also depends on its structure: bonds 0.02 Å shorter moved one molecule's Hf 4f by 0.22 eV.", "substrate": {"about": "Its own lines are of a hole on one atom near the clean slab's middle, which is only 6 Å under its outermost atoms, moved by their initial-state shifts to the mean of that element's atoms there.", "binding_energy_eV": {"Si 2p3/2": {"r²SCAN": 104.93, "HSE06": 105.07, "PBEsol": 105.01}}, "standard_deviation_of_those_atoms'_levels_in_r²SCAN_eV": {"Si": 0.14}, "electronic_permittivity_in_the_slab's_middle_in_r²SCAN": 11.4, "change_of_the_vacuum_level_from_the_clean_face's_in_r²SCAN_eV": 0.02}, "lines": [{"line": "Cl 2p3/2", "atom": "Cl1", "which_is": "Cl, bonded to Si of the surface", "atoms_like_it_with_itself": 1, "bond_lengths_ang": {"surface Si": [2.09]}, "height_over_the_clean_face's_outermost_heavy_atom_ang": -1.5, "binding_energy_eV": {"r²SCAN": 204.23, "HSE06": 204.23, "PBEsol": 204.17}, "shifts": [{"from": "free ClF3's Cl bonded to 3 F", "eV": {"r²SCAN": -8.56, "HSE06": -8.88, "PBEsol": -8.41}, "initial-state_part_in_r²SCAN_eV": -5.52, "final-state_part_in_r²SCAN_eV": -3.04}], "in_r²SCAN": {"bader_charge_without_and_with_the_hole_e": [-0.71, -0.04], "species'_gain_of_bader_electrons_with_the_hole": 0.35, "correction_for_the_hole's_images_already_included_eV": 2.5}}, {"line": "F 1s", "atom": "F2", "which_is": "F, bonded to Si of the surface", "atoms_like_it_with_itself": 3, "bond_lengths_ang": {"surface Si": [1.58]}, "height_over_the_clean_face's_outermost_heavy_atom_ang": 0.1, "binding_energy_eV": {"r²SCAN": 691.78, "HSE06": 691.72, "PBEsol": 691.65}, "shifts": [{"from": "free ClF3's F bonded to Cl (the mean of 3 such atoms, at 693.16 eV in r²SCAN, which lie from 692.35 to 694.77)", "eV": {"r²SCAN": -1.38, "HSE06": -1.4, "PBEsol": -1.53}, "initial-state_part_in_r²SCAN_eV": -0.38, "final-state_part_in_r²SCAN_eV": -1.0}], "in_r²SCAN": {"bader_charge_without_and_with_the_hole_e": [-0.85, -0.04], "species'_gain_of_bader_electrons_with_the_hole": 0.21, "range_of_the_like_atoms'_initial-state_shifts_from_this_one_eV": [-0.04, 0.07], "correction_for_the_hole's_images_already_included_eV": 2.79}}, {"line": "Si 2p3/2", "atom": "Si3", "which_is": "surface Si bonded to Cl and Si, and to 2 F of the species", "atoms_like_it_with_itself": 1, "bond_lengths_ang": {"Cl": [2.02], "Si": [2.36], "species F": [1.58, 1.58]}, "height_over_the_clean_face's_outermost_heavy_atom_ang": 0.1, "binding_energy_eV": {"r²SCAN": 108.19, "HSE06": 108.3, "PBEsol": 107.95}, "shifts": [{"from": "the substrate's own line", "eV": {"r²SCAN": 3.26, "HSE06": 3.23, "PBEsol": 2.94}, "initial-state_part_in_r²SCAN_eV": 1.71, "final-state_part_in_r²SCAN_eV": 1.55}], "in_r²SCAN": {"bader_charge_without_and_with_the_hole_e": [2.3, 1.98], "correction_for_the_hole's_images_already_included_eV": 2.79}}, {"line": "Si 2p3/2", "atom": "Si4", "which_is": "surface Si bonded to 3 Si, and to Cl of the species", "atoms_like_it_with_itself": 1, "bond_lengths_ang": {"Si": [2.34, 2.36, 2.42], "species Cl": [2.09]}, "height_over_the_clean_face's_outermost_heavy_atom_ang": -3.1, "binding_energy_eV": {"r²SCAN": 105.73, "HSE06": 105.89, "PBEsol": 105.73}, "shifts": [{"from": "the substrate's own line", "eV": {"r²SCAN": 0.8, "HSE06": 0.82, "PBEsol": 0.72}, "initial-state_part_in_r²SCAN_eV": 0.66, "final-state_part_in_r²SCAN_eV": 0.14}], "in_r²SCAN": {"bader_charge_without_and_with_the_hole_e": [0.62, -0.53], "correction_for_the_hole's_images_already_included_eV": 2.43}}, {"line": "Si 2p3/2", "atom": "Si5", "which_is": "surface Si bonded to 3 Si, and to F of the species", "atoms_like_it_with_itself": 1, "bond_lengths_ang": {"Si": [2.32, 2.34, 2.37], "species F": [1.63]}, "height_over_the_clean_face's_outermost_heavy_atom_ang": -3.3, "binding_energy_eV": {"r²SCAN": 105.94, "HSE06": 106.09, "PBEsol": 105.91}, "shifts": [{"from": "the substrate's own line", "eV": {"r²SCAN": 1.02, "HSE06": 1.02, "PBEsol": 0.9}, "initial-state_part_in_r²SCAN_eV": 0.66, "final-state_part_in_r²SCAN_eV": 0.36}], "in_r²SCAN": {"bader_charge_without_and_with_the_hole_e": [0.75, -0.36], "correction_for_the_hole's_images_already_included_eV": 2.42}}], "agreement_of_the_functionals": {"shifts_whose_sign_they_agree_on": 5, "shifts_whose_sign_they_disagree_on": 0, "their_mean_span": "0.23 eV, or 8% of the shifts' mean size"}, "clean_face's_top_atoms'_binding_energies_in_r²SCAN_eV": ["Cl bonded to Si, 0.0 Å deep: 204.56", "Si bonded to Cl and 3 Si, 1.9 Å deep: 105.80", "Si bonded to 4 Si, 3.2 Å deep: 104.85"], "structure": {"about": "In Å, with z along the outward normal. The atoms with lines are numbered, and the rest of the species and the slab's nearest atoms follow.", "cell_ang": [[10.872, 0.0, 0.0], [0.0, 10.872, 0.0], [0.0, 0.0, 23.0]], "atoms": ["Cl1 0.00 0.00 0.00", "F2 1.61 -2.05 1.53", "Si3 3.11 -1.55 1.54", "Si4 -0.10 -1.35 -1.59", "Si5 3.09 1.40 -1.80", "F 3.09 0.03 1.60", "F 2.48 0.11 -1.01", "Cl 3.96 -2.19 3.26", "Si 4.34 0.12 -3.28", "Si -1.30 0.04 -3.05", "Si 4.77 2.33 -0.46", "Si -0.82 -3.27 -0.43", "Si 4.17 -2.46 -0.36", "Si 1.53 2.77 -2.95", "Si 1.53 -2.46 -3.00", "Cl 4.22 2.92 1.43", "Cl -1.42 -2.85 1.48", "Cl -1.04 2.76 1.39", "Cl 1.55 -5.35 1.48", "Cl 5.54 -3.70 0.58", "Si 5.56 -1.16 -1.74", "Si -2.62 1.49 -1.74", "Si 1.01 -4.86 -0.45"]}, "run_times": ["the ground state of a slab in VASP, in PBEsol and then r²SCAN, with its answer to a field (84 atoms): 639 s on 16 vCPUs (AMD EPYC).", "the ground state of a slab in VASP, in PBEsol and then r²SCAN and then HSE06 (84 atoms): 853 s on 16 vCPUs (AMD EPYC).", "a core hole of a slab in VASP, in PBEsol and then r²SCAN, 5 runs (84 atoms): 196 to 445 s each on 16 vCPUs (AMD EPYC, Intel Xeon).", "a core hole of a slab in VASP, in PBEsol and then r²SCAN and then HSE06, 5 runs (84 atoms): 292 to 477 s each on 16 vCPUs (AMD EPYC)."]}